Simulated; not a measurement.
{"formula": "LiGdF4", "space_group": "I4_1/a", "property": "relaxed structure and ground state", "method": {"name": "BLYP", "program": "dft", "in_general": "The crystal is relaxed with density functional theory in a plane-wave PAW code, using BLYP, a GGA functional, with spin. DFT starts from a learned potential's guess (PET-MAD or PET-OMat) where that lies near the starting structure, and from the starting structure too where the guess goes far. A few collinear magnetic orders are tried wherever a moment survives, and the relaxation keeps the starting symmetry unless such an order lowers it. All this is at 0 K, for perfectly ordered crystals, without zero-point energy, spin–orbit coupling, a Hubbard U or long-range dispersion forces."}, "structure": {"origin_choice": 2, "cell": {"a": 5.315, "c": 11.15}, "sites": [["Li", "4a", 0, 0.25, 0.125], ["Gd", "4b", 0, 0.25, 0.625], ["F", "16f", 0.1613, 0.03, 0.7956]], "relaxed_in": "BLYP", "starting_structure": "a calculated one, made by putting other elements into a structure from the Materials Project or the Crystallography Open Database and relaxing it with the learned potential PET-OMat", "before_relaxation": {"space_group": "I4_1/a", "origin_choice": 2, "cell": {"a": 5.285, "c": 11.048}, "sites": [["Li", "4a", 0, 0.25, 0.125], ["Gd", "4b", 0, 0.25, 0.625], ["F", "16f", 0.1624, 0.0298, 0.7948]]}}, "values": {"volume_Å3_per_atom": 13.13, "density_g_per_cm3": 5.06, "formation_energy_eV_per_atom": -3.857, "band_gap_eV": 4.59, "least_direct_gap_eV": 4.59, "magnetic_order": "antiferromagnetic", "net_spin_moment_μB_per_formula_unit": 0.0, "largest_atomic_spin_moment_μB": 6.83}, "notes_on_the_results": {"notes": ["Relaxed LiGdF₄: space group I4_1/a, 12 atoms in the primitive cell, 13.13 Å³ per atom, 5.06 g/cm³", "Neighbours: Li has 4 F at 1.93 Å [LiF₄ tetrahedron, angles 102 to 125°]. Gd has 8 F (4 at 2.32 and 4 at 2.39 Å) [GdF₈ triangular dodecahedron]. F has 1 Li at 1.93 Å and 2 Gd at 2.32 and 2.39 Å. The shortest Li–Gd distance is 3.76 Å, Li–Li 3.85 Å and Gd–Gd 3.85 Å.", "Formation energy: −3.857 eV per atom, from bcc Li (space group Im-3m), hcp Gd (space group P6_3/mmc, antiferromagnetic in BLYP, unlike the real metal) and F₂ molecules.", "Magnetism: antiferromagnetic, with no net moment. Spins are opposed in all of the Gd–Gd pairs at 3.85 Å and in none at 5.32 Å. The spins form alternating (001) layers, 2.8 Å apart. The moments within atomic spheres, whose radii are about 0.4 of each atom's shortest bond and so grow with it, are Gd ±6.83 μB.", "This is the lowest state found from six collinear starts. On the structure relaxed from parallel spins, rougher runs with fewer k-points give the states these energies in meV per Gd, by the share of Gd–Gd pairs that are opposed: this order (all at 3.85 Å and none at 5.32 Å), −0.6; 3/4 at 3.85 Å and half at 5.32 Å, −0.4; half at 3.85 Å and none at 5.32 Å, −0.3; half at 3.85 Å and all at 5.32 Å, −0.3; parallel, 0. With the full k-points, and relaxed only where that promised a gain, this state lies 0.6 meV per Gd below parallel spins. This order promised next to none, so its structure is the one to which the parallel start relaxed. The list leaves out further states, from −0.1 up.", "Band gap (BLYP): 4.59 eV, direct, at a point near k = (0.24, 0.26, 1). The conduction bands are as low at the zone-boundary point k = (0.5, 0.5, 0), to within 0.01 eV. Here k is in the reciprocal axes of the conventional cell."]}, "run_times": {"this_calculation": ["BLYP single point, 10 runs (spin-polarised): from 7 s (12 atoms, 36 k-points, light settings) to 27 s (12 atoms, 245 k-points) on 4 vCPUs, summing to 2.4 min.", "BLYP relaxation (12 atoms, 75 k-points, spin-polarised, 6 steps): 16 s on 4 vCPUs (Intel Xeon).", "BLYP single point with band energies (12 atoms, 245 k-points, bands at 82 k-points, spin-polarised): 20 s on 16 vCPUs (AMD EPYC).", "BLYP single point with band energies (12 atoms, 245 k-points, bands at 26 k-points, spin-polarised): 32 s on 4 vCPUs (Intel Xeon).", "Together these used 18 vCPU-minutes."]}}